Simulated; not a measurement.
{"formula": "RbLaSiS4", "space_group": "Pnma", "property": "phonon spectrum", "method": {"name": "harmonic phonons by finite displacements in r²SCAN+rVV10", "program": "Our DFT code for the forces and phonopy 4.13 for the interpolation, with our own scripts for the force constants and sums", "known_error": "In our tests of r²SCAN, 11 of 136 crystals with a measured structure had an imaginary mode, and in 7 crystals whose lowest mode was at 20i to 73i cm⁻¹, VASP's lay within 9 cm⁻¹ of it."}, "notes": ["The force constants are from frozen waves at 8 distinct wavevectors, on a superlattice that is at least 13 Å across.", "The LO–TO splitting is from Born charges and ε∞ found by perturbation theory in our DFT code with r²SCAN.", "The optical frequencies at Γ are without the shift of the longitudinal modes.", "The zone's boundary is listed only where a wave doubles the cell.", "The dispersion's lines are in the reciprocal axes of the conventional cell, and run from Γ up to the wave that doubles the primitive cell. A point with * is interpolated, which is least sure for the lowest branches, and can make a real mode imaginary. At ζ = 0 the longitudinal modes have their shift for that direction.", "A negative frequency is an imaginary one.", "Wavevectors q are in the reciprocal axes of the conventional cell.", "The remaining notes are on the crystal's structure and ground state.", "The gap in r²SCAN+rVV10 is typically 20 to 30% too narrow, by our tests."], "caution": "Some of these results are doubtful; see the notes after them.", "structure": {"cell": {"a": 17.106, "b": 6.624, "c": 6.523}, "sites": [["Rb", "4c", 0.216, 0.25, 0.0245], ["La", "4c", 0.4753, 0.25, 0.2117], ["Si", "4c", 0.4081, 0.25, 0.7154], ["S", "4c", 0.0292, 0.25, 0.8644], ["S", "4c", 0.3345, 0.25, 0.4583], ["S", "8d", 0.1112, 0.0021, 0.4097]], "relaxed_in": "r²SCAN+rVV10", "starting_structure": "a calculated one from the Materials Project"}, "values": {"has_imaginary_modes": true, "most_imaginary_frequency_cm-1": -41, "most_imaginary_at": "Γ", "highest_frequency_cm-1": 588, "optical_frequencies_at_gamma_cm-1": [-41, -41, 21, 28, 43, 48, 50, 51, 54, 56, 58, 63, 65, 67, 70, 78, 82, 83, 84, 87, 87, 95, 96, 113, 114, 128, 130, 134, 136, 138, 140, 153, 154, 154, 155, 160, 160, 160, 160, 161, 171, 173, 176, 182, 185, 196, 197, 212, 212, 227, 228, 231, 232, 236, 236, 251, 252, 267, 268, 268, 270, 289, 290, 294, 298, 404, 404, 405, 406, 514, 514, 515, 516, 519, 520, 529, 538, 561, 566, 567, 570], "highest_longitudinal_frequency_at_gamma_cm-1": 588, "frequencies_at_zone_boundary_cm-1": {"q = (1/2, 0, 0)": [-41, -41, 14, 14, 18, 18, 34, 34, 46, 46, 54, 54, 57, 57, 60, 60, 70, 70, 80, 80, 84, 84, 87, 87, 102, 102, 113, 113, 129, 129, 135, 135, 139, 139, 154, 154, 155, 155, 160, 160, 160, 160, 172, 172, 174, 174, 184, 184, 196, 196, 212, 212, 227, 227, 231, 231, 236, 236, 252, 252, 267, 267, 270, 270, 290, 290, 298, 298, 404, 404, 406, 406, 514, 514, 516, 516, 520, 520, 538, 538, 563, 563, 572, 572], "q = (0, 0, 1/2)": [-30, -30, -19, -19, 40, 40, 45, 45, 53, 53, 53, 53, 57, 57, 66, 66, 80, 80, 86, 86, 88, 88, 89, 89, 98, 98, 98, 98, 125, 125, 136, 136, 146, 146, 149, 149, 150, 150, 152, 152, 162, 162, 167, 167, 180, 180, 196, 196, 200, 200, 210, 210, 228, 228, 230, 230, 239, 239, 246, 246, 269, 269, 280, 280, 289, 289, 303, 303, 404, 404, 406, 406, 515, 515, 518, 518, 518, 518, 529, 529, 573, 573, 585, 585], "q = (1/2, 0, 1/2)": [-30, -30, -19, -19, 41, 41, 41, 41, 54, 54, 56, 56, 59, 59, 62, 62, 82, 82, 86, 86, 87, 87, 90, 90, 98, 98, 98, 98, 125, 125, 136, 136, 146, 146, 149, 149, 150, 150, 152, 152, 162, 162, 167, 167, 180, 180, 196, 196, 200, 200, 210, 210, 228, 228, 230, 230, 239, 239, 246, 246, 269, 269, 280, 280, 289, 289, 303, 303, 404, 404, 406, 406, 515, 515, 518, 518, 518, 518, 529, 529, 573, 573, 585, 585], "q = (0, 1/2, 0)": [41, 41, 46, 46, 48, 48, 50, 50, 56, 56, 60, 60, 70, 70, 70, 70, 76, 76, 80, 80, 88, 88, 88, 88, 107, 107, 109, 109, 129, 129, 130, 130, 140, 140, 140, 140, 156, 156, 156, 156, 176, 176, 177, 177, 192, 192, 193, 193, 217, 217, 219, 219, 230, 230, 230, 230, 252, 252, 254, 254, 261, 261, 261, 261, 279, 279, 280, 280, 400, 400, 400, 400, 514, 514, 515, 515, 536, 536, 538, 538, 558, 558, 560, 560], "q = (1/2, 1/2, 0)": [43, 43, 43, 43, 49, 49, 49, 49, 58, 58, 58, 58, 69, 69, 69, 69, 78, 78, 78, 78, 88, 88, 88, 88, 108, 108, 108, 108, 129, 129, 129, 129, 140, 140, 140, 140, 156, 156, 156, 156, 176, 176, 176, 176, 192, 192, 192, 192, 218, 218, 218, 218, 230, 230, 230, 230, 253, 253, 253, 253, 261, 261, 261, 261, 280, 280, 280, 280, 400, 400, 400, 400, 514, 514, 514, 514, 537, 537, 537, 537, 560, 560, 560, 560], "q = (0, 1/2, 1/2)": [44, 44, 45, 45, 56, 56, 60, 60, 63, 63, 68, 68, 72, 72, 72, 72, 77, 77, 77, 77, 82, 82, 86, 86, 96, 96, 100, 100, 128, 128, 129, 129, 144, 144, 146, 146, 153, 153, 155, 155, 183, 183, 183, 183, 193, 193, 193, 193, 216, 216, 217, 217, 232, 232, 232, 232, 238, 238, 239, 239, 270, 270, 270, 270, 284, 284, 284, 284, 399, 399, 399, 399, 517, 517, 518, 518, 530, 530, 531, 531, 566, 566, 568, 568], "q = (1/2, 1/2, 1/2)": [45, 45, 45, 45, 58, 58, 58, 58, 66, 66, 66, 66, 71, 71, 71, 71, 79, 79, 79, 79, 82, 82, 82, 82, 99, 99, 99, 99, 128, 128, 128, 128, 145, 145, 145, 145, 154, 154, 154, 154, 183, 183, 183, 183, 193, 193, 193, 193, 216, 216, 216, 216, 232, 232, 232, 232, 239, 239, 239, 239, 270, 270, 270, 270, 284, 284, 284, 284, 399, 399, 399, 399, 518, 518, 518, 518, 530, 530, 530, 530, 567, 567, 567, 567]}, "dispersion_cm-1": {"(ζ, 0, 0)": {"ζ = 0": [-41, -41, 0, 0, 0, 21, 28, 43, 48, 50, 51, 55, 56, 58, 63, 65, 67, 70, 78, 82, 83, 84, 87, 87, 95, 107, 113, 114, 128, 130, 134, 136, 138, 140, 154, 155, 155, 155, 160, 160, 160, 160, 171, 173, 173, 176, 182, 185, 196, 197, 212, 212, 227, 227, 231, 232, 236, 236, 252, 252, 267, 268, 270, 271, 289, 290, 298, 299, 404, 404, 405, 406, 514, 514, 515, 516, 519, 520, 538, 538, 561, 566, 570, 574], "ζ = 1/4*": [-41, -41, 7, 9, 18, 19, 25, 44, 46, 50, 53, 53, 55, 59, 62, 62, 69, 70, 79, 82, 83, 84, 87, 87, 97, 106, 113, 114, 128, 130, 135, 136, 139, 140, 154, 155, 155, 155, 160, 160, 160, 160, 171, 172, 174, 175, 183, 184, 196, 196, 212, 212, 227, 227, 231, 231, 236, 236, 252, 252, 267, 267, 270, 271, 289, 290, 298, 299, 404, 404, 405, 406, 514, 514, 515, 516, 519, 520, 538, 538, 562, 565, 571, 573], "ζ = 1/2": [-41, -41, 14, 14, 18, 18, 34, 34, 46, 46, 54, 54, 57, 57, 60, 60, 70, 70, 80, 80, 84, 84, 87, 87, 102, 102, 113, 113, 129, 129, 135, 135, 139, 139, 154, 154, 155, 155, 160, 160, 160, 160, 172, 172, 174, 174, 184, 184, 196, 196, 212, 212, 227, 227, 231, 231, 236, 236, 252, 252, 267, 267, 270, 270, 290, 290, 298, 298, 404, 404, 406, 406, 514, 514, 516, 516, 520, 520, 538, 538, 563, 563, 572, 572]}, "(0, ζ, 0)": {"ζ = 0": [-41, 0, 0, 0, 21, 28, 43, 44, 48, 50, 51, 55, 55, 58, 63, 67, 70, 73, 78, 82, 83, 84, 87, 87, 95, 96, 113, 114, 128, 131, 134, 136, 138, 140, 153, 154, 155, 155, 160, 160, 160, 161, 171, 173, 175, 176, 182, 185, 197, 201, 212, 212, 227, 231, 232, 236, 236, 242, 251, 252, 267, 268, 268, 270, 289, 290, 294, 298, 404, 404, 405, 406, 514, 515, 516, 519, 520, 529, 538, 539, 561, 566, 567, 570], "ζ = 1/4*": [19, 24, 30, 43, 44, 46, 47, 49, 52, 53, 53, 60, 63, 67, 71, 71, 73, 74, 77, 78, 81, 83, 84, 91, 94, 97, 116, 117, 128, 131, 132, 133, 134, 137, 149, 153, 157, 157, 158, 161, 170, 171, 173, 175, 176, 178, 184, 187, 208, 208, 215, 216, 229, 232, 232, 233, 242, 248, 252, 253, 264, 264, 265, 265, 282, 285, 287, 291, 402, 402, 402, 403, 515, 515, 515, 517, 527, 532, 538, 540, 559, 562, 563, 565], "ζ = 1/2": [41, 41, 46, 46, 48, 48, 50, 50, 56, 56, 60, 60, 70, 70, 70, 70, 76, 76, 80, 80, 88, 88, 88, 88, 107, 107, 109, 109, 129, 129, 130, 130, 140, 140, 140, 140, 156, 156, 156, 156, 176, 176, 177, 177, 192, 192, 193, 193, 217, 217, 219, 219, 230, 230, 230, 230, 252, 252, 254, 254, 261, 261, 261, 261, 279, 279, 280, 280, 400, 400, 400, 400, 514, 514, 515, 515, 536, 536, 538, 538, 558, 558, 560, 560]}, "(0, 0, ζ)": {"ζ = 0": [-41, -41, 0, 0, 0, 21, 28, 43, 50, 50, 51, 55, 56, 58, 63, 65, 67, 70, 78, 82, 83, 84, 87, 87, 95, 96, 113, 114, 128, 130, 134, 136, 138, 140, 153, 154, 155, 160, 160, 160, 160, 161, 169, 173, 176, 182, 185, 196, 197, 199, 212, 212, 227, 227, 231, 232, 236, 236, 251, 255, 267, 268, 268, 282, 289, 290, 294, 305, 404, 404, 405, 406, 514, 514, 515, 516, 519, 520, 529, 545, 561, 567, 570, 588], "ζ = 1/4*": [-39, -38, 8, 22, 24, 33, 34, 42, 52, 53, 55, 55, 56, 60, 61, 63, 75, 77, 78, 79, 85, 87, 90, 90, 94, 99, 108, 108, 125, 128, 135, 136, 137, 140, 152, 152, 154, 154, 155, 163, 164, 164, 164, 172, 175, 177, 195, 198, 198, 198, 211, 211, 227, 227, 230, 231, 234, 240, 245, 250, 267, 271, 279, 281, 286, 289, 301, 304, 404, 404, 406, 406, 514, 514, 517, 517, 518, 519, 530, 534, 568, 570, 579, 587], "ζ = 1/2": [-30, -30, -19, -19, 40, 40, 45, 45, 53, 53, 53, 53, 57, 57, 66, 66, 80, 80, 86, 86, 88, 88, 89, 89, 98, 98, 98, 98, 125, 125, 136, 136, 146, 146, 149, 149, 150, 150, 152, 152, 162, 162, 167, 167, 180, 180, 196, 196, 200, 200, 210, 210, 228, 228, 230, 230, 239, 239, 246, 246, 269, 269, 280, 280, 289, 289, 303, 303, 404, 404, 406, 406, 515, 515, 518, 518, 518, 518, 529, 529, 573, 573, 585, 585]}}, "density_of_states": {"bin_width_cm-1": 40, "percent_of_modes": [4, 18, 11, 14, 11, 11, 8, 5, 0, 1, 4, 0, 5, 5, 5], "percent_imaginary": 0.7}, "mean_frequency_cm-1": null, "zero_point_energy_meV_per_atom": null, "vibrational_entropy_J_per_K_mol_atoms": null, "isochoric_heat_capacity_J_per_K_mol_atoms": null}, "ground_state": {"method": "r²SCAN+rVV10", "program": "our DFT code", "energy_above_hull_meV_per_atom": 0, "magnetic_order": "none"}, "notes_on_the_results": {"notes": ["There are imaginary modes at 4 of the 8 wavevectors that were calculated. The lowest calculated mode is 41i cm⁻¹ at Γ. It has 68% of its kinetic energy on S and 29% on La, and moves the atoms mostly along b. S moves furthest. So the crystal would distort at 0 K, unless zero-point motion prevents it. Heat can make such a structure stable, which harmonic phonons can't show.", "The sums over the modes don't count as values, since they need every mode to be real. With every imaginary mode, which is 0.7% of all, taken as a real one of the same size, the sums over the zone give a mean frequency of 215 cm⁻¹, a zero-point energy of 40.0 meV per atom, and at 298 K an entropy of 33.0 and a heat capacity of 22.1 J/(K·mol of atoms). The lowest gap in the spectrum runs from 117 to 124 cm⁻¹."]}, "run_times": {"this_property": ["Our DFT code, r²SCAN+rVV10 single point, 110 runs: from 16 s (28 atoms, 32 k-points) to 56 s (56 atoms, 16 k-points) on 16 vCPUs (AMD EPYC), summing to 66 min.", "Our DFT code, r²SCAN DFPT permittivity and Born charges with their ground state (28 atoms, 18 k-points, further k-points of its own for the field's response): 50 s on 16 vCPUs (AMD EPYC).", "phonopy, phonon spectrum and thermal properties from given force constants (28 atoms): 5 s on 4 vCPUs (AMD EPYC).", "phonopy, phonon density of states from given force constants (28 atoms): 2 s on 4 vCPUs (AMD EPYC).", "phonopy, phonon dispersion from given force constants (28 atoms): 2 s on 4 vCPUs (AMD EPYC).", "Together these used 18 vCPU-hours."]}}